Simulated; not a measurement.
{"formula": "Na2Cr2SnS6", "space_group": "C2/m", "property": "magnetic ordering temperature, exchange couplings and magnons", "method": {"name": "r²SCAN fit to collinear orders' energies, with a classical Monte Carlo", "program": "The DFT code and UppASD 6.0.2", "known_error": "On insulators in our tests, it came within a quarter of the measured ordering temperature for 8 of 17, and was mostly too high."}, "notes": ["The couplings are from the energies of collinear orders, with the relaxed crystal held. 16 runs were made, in cells of up to 22 atoms. The k-meshes have 24 to 45 points.", "The magnons are from linear spin-wave theory without anisotropy.", "The Curie–Weiss temperature is much rougher than an ordering temperature, and can have the wrong sign where couplings compete.", "A coupling's neighbours are the number of such pairs that an atom of its first site has, on average.", "With the same couplings, quantum spins S would have mean-field and Curie–Weiss temperatures (S + 1)/S times as large as these classical ones.", "For Cr, Mn, Fe and Ni, r²SCAN's couplings are about 1.2 to 2.2 times too strong (judging by Alaei et al., arXiv:2504.15764). Classical spins order too low, which partly hides that in the temperature.", "The values leave out spin–orbit coupling.", "The remaining notes are on the crystal's structure and ground state.", "r²SCAN can choose the wrong magnetic order, or give one to a crystal that really has none."], "caution": "Some of these results are doubtful; see the notes after them.", "structure": {"cell": {"a": 6.196, "b": 10.813, "c": 6.983, "beta": 106.71}, "sites": [["Na", "4g", 0, 0.1638, 0], ["Cr", "4h", 0, 0.3328, 0.5], ["Sn", "2c", 0, 0, 0.5], ["S", "4i", 0.2791, 0, 0.296], ["S", "8j", 0.2386, 0.1753, 0.7014]], "relaxed_in": "r²SCAN", "starting_structure": "a calculated one from the Alexandria database"}, "values": {"neel_temperature_K": 52, "mean_field_temperature_K": 122, "curie_weiss_temperature_K": 54, "model_keeps_the_order": true, "magnon_bandwidth_meV": 43, "fastest_magnon_speed_km_per_s": 6.1, "slowest_magnon_speed_km_per_s": 0.61, "mean_spins_with_what_they_induce_μB": {"Cr": 3.0}, "chief_couplings": [{"pair": "Cr–Cr", "distance_Å": 3.58, "neighbours": 2, "spins": "parallel", "J_meV": 13.9}, {"pair": "Cr–Cr", "distance_Å": 3.62, "neighbours": 1, "spins": "opposed", "J_meV": 8.7}, {"pair": "Cr–Cr", "distance_Å": 6.2, "neighbours": 2, "spins": "parallel", "J_meV": -2.6}, {"pair": "Cr–Cr", "distance_Å": 6.23, "neighbours": 4, "spins": "opposed", "J_meV": -2.8}, {"pair": "Cr–Cr", "distance_Å": 7.01, "neighbours": 2, "spins": "parallel", "J_meV": 0.05}, {"pair": "Cr–Cr", "distance_Å": 7.17, "neighbours": 2, "spins": "opposed", "J_meV": -3.2}]}, "ground_state": {"method": "r²SCAN", "program": "dft", "energy_above_hull_meV_per_atom": 0, "magnetic_order": "antiferromagnetic"}, "notes_on_the_results": {"notes": ["They are fitted to E = −Σ J e·e over pairs of unit vectors, so a positive J favours parallel spins. There are 7 couplings, out to 7.2 Å, which take in those of longer bonds. Of the couplings, 1 is too small to tell from none, and taken as none. The fit misses the energies by 0.04 meV per spin, where those energies span 39 meV per spin.", "All of one atom's couplings add up to: Cr +31.5 meV. In such a sum each counts as positive where it favours this order. In the model, parallel spins lie 8.7 meV per spin above this order, with the structure held.", "In the model this order is stable against every small turn, so no spiral, canting or other order lies lower.", "In one direction its order has next to no stiffness, since its layers or chains are hardly coupled or since couplings cancel, and a lone layer or chain of such spins never quite orders. So the Monte Carlo's figure is only an estimate: the temperature at which the order spreads across the finite sample that was simulated, or across one of its layers. Whether and where the real crystal orders would depend on its anisotropy and on quantum fluctuations, which are left out. Couplings that oppose this order cancel 31% of those that favour it. The Monte Carlo's figure is sensitive to errors in that share.", "The remaining notes are on the crystal's structure and ground state.", "Without a U, the gap in r²SCAN of a compound with moments on an open d shell can be several times too narrow."]}, "run_times": {"this_property": ["r²SCAN single point, 5 runs (spin-polarised): from 16 s (11 atoms, 45 k-points) to 21 s (22 atoms, 24 k-points) on 4 vCPUs (Intel Xeon), summing to 90 s.", "r²SCAN single point, 11 runs (22 atoms, spin-polarised): from 7 s (30 k-points) to 16 s (24 k-points) on 16 vCPUs, summing to 1.8 min.", "UppASD, classical Heisenberg Monte Carlo temperature scan with the model's ground state and spin waves (4 spins and 26 couplings per cell, supercells of some thousands of spins): 28 s on 16 vCPUs (AMD EPYC).", "Together these used 42 vCPU-minutes."]}}